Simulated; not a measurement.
{"formula": "Zn8In", "space_group": "I4/mmm", "property": "electric field gradients and quadrupole couplings", "method": {"name": "r²SCAN", "program": "dft", "known_error": "In our tests on 74 crystals, 83 quadrupole couplings of various elements lay typically 10% from the measured ones, and within 25% four times in five, though small ones can be far off."}, "notes": ["Spin–orbit coupling is left out, which can move the gradients at and beside In. In our tests it moved some heavy elements' by next to nothing, and Bi's in Bi₂Se₃ by over half."], "caution": "Some of these results are doubtful; see the notes after them.", "values": {"sites": null}, "structure": {"cell": {"a": 8.426, "c": 3.962}, "sites": [["Zn", "8h", 0.3236, 0.3236, 0], ["Zn", "8i", 0.3417, 0, 0], ["In", "2a", 0, 0, 0]], "relaxed_in": "r²SCAN", "starting_structure": "a calculated one from the Alexandria database"}, "ground_state": {"method": "r²SCAN", "program": "dft", "energy_above_hull_meV_per_atom": 74, "magnetic_order": "none"}, "notes_on_the_results": {"notes": ["The gradients are for atoms at rest. Vzz is the tensor's principal value of largest size, in 10²¹ V/m², and η its asymmetry. C_Q is the size of eQVzz/h, for ¹¹⁵In, which has spin 9/2 and Q = +772 mb (Stone, IAEA, INDC(NDS)-0833, 2021). A site's number counts its element's sites in the structure's order. None is given as a value, since a gradient at In didn't settle.", "The gradient at In didn't settle, since its Vzz of about +0.39 changes by 0.38 on a coarser mesh of k-points.", "Vzz at other sites: Zn1 −0.43, Zn2 −0.42.", "At another element's site that isn't called unsure, a coarser mesh of k-points may change the gradient by up to a quarter, or by 0.04 × 10²¹ V/m² where it is small."]}, "run_times": {"this_property": ["r²SCAN single point with electric field gradients (9 atoms, 3,000 k-points): 18 s on 16 vCPUs (AMD EPYC).", "r²SCAN single point with electric field gradients (9 atoms, 1,440 k-points): 36 s on 4 vCPUs (AMD EPYC).", "Together these used 7.2 vCPU-minutes."]}}